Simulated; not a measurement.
{"formula": "Be2TeSe", "space_group": "I-42d", "property": "point defect", "of": {"defect": "Te on Se's site"}, "method": {"name": "HSE06 supercell at one k-point, with the atoms held where r²SCAN left them after a search in PBEsol, and corrected for its size", "program": "VASP 6.6.1, with our DFT code for the band gap and the permittivities, and pydefect 0.10.1 for the correction"}, "notes": ["An electron that might trap itself beside it wasn't sought. Only the nearest neighbours are listed, so longer bonds may be left out.", "The remaining notes are on the crystal's structure and ground state.", "The gap in r²SCAN is typically 20 to 30% too narrow, by our tests.", "With spin–orbit coupling a gap in r²SCAN is usually too narrow, so it needn't be nearer the real one than the gap without."], "caution": "Some of these results are doubtful; see the notes after them.", "values": {"host_band_gap_eV": 2.95, "stable_charges": [0], "transition_levels": []}, "structure": {"cell": {"a": 5.412, "c": 10.811}, "sites": [["Be", "8d", 0.2779, 0.25, 0.125], ["Te", "4a", 0, 0, 0], ["Se", "4b", 0, 0, 0.5]], "relaxed_in": "r²SCAN", "starting_structure": "a calculated one from the Alexandria database"}, "ground_state": {"method": "r²SCAN", "program": "our DFT code", "energy_above_hull_meV_per_atom": 28, "magnetic_order": "none"}, "notes_on_the_results": {"notes": ["Charges from +2 to −2 were calculated, in a supercell of 48 atoms whose images lie 10.1 Å apart. There, at one mean-value k-point, away from Γ, VASP relaxed 13 defect structures with PBEsol, and then, with r²SCAN, the best at each charge that the defect held. A relaxation stops, often at its first step in the second functional, once it is predicted to gain under 4 meV more in the first or 8 meV in the second, and that gain is counted. One that runs out of steps may have up to 50 meV left. The size correction (after Kumagai and Oba) uses a static permittivity of 8.0.", "VASP then ran HSE06 on one of the defect's structures and on the perfect cell, with the atoms held. Those are the states that were stable in r²SCAN or might become so, and the hybrid hasn't tested any other charge. The valence-band top is the perfect cell's highest level, moved by r²SCAN's step from its k-point to the true top, and the gap of 3.0 eV is HSE06's by our DFT code. These values leave out spin–orbit coupling, which narrows the ground state's gap by 0.19 eV.", "The defect is neutral at every Fermi level, with no level found in the gap. No positive state was found to be stable in the gap. No negative state was found to be stable in the gap.", "Counting from the valence-band top, the study from r²SCAN's energies, in the same gap, has no level in the gap.", "At a charge of 0, it has 4 Be at 2.40 Å, where Se had 4 Be at 2.26 Å.", "HSE06 often makes so wide a gap too narrow, by a few tenths of an eV or, in the widest, by over 2 eV, so levels may lie further from one edge or both than is given, and one just inside the true gap may be missed."], "on_the_method": {"known_error": "This sort of defect wasn't checked systematically, but donors' levels deeper than 0.1 eV were 0.3 eV from measured ones on average, and anion vacancies' 0.5 eV."}}, "run_times": {"this_property": ["Our DFT code, r²SCAN single point (8 atoms, 75 k-points): 6 s on 4 vCPUs (Intel Xeon Platinum 8375C).", "Our DFT code, HSE06 single point with band energies (8 atoms, 75 k-points, bands at 1 k-point): 41 s on 16 vCPUs (AMD EPYC).", "Our DFT code, r²SCAN single point with band energies (8 atoms, 147 k-points, bands at 4 k-points): 9 s on 4 vCPUs (AMD EPYC).", "Our DFT code, r²SCAN DFPT Γ-point phonons, permittivity and Born charges with their ground state (8 atoms, 5×5×5 k-mesh, further k-points of its own for the field's response): 16 s on 16 vCPUs (AMD EPYC).", "pydefect, finite-size charge corrections, 11 runs: 2 to 3 s each on 4 vCPUs (AMD EPYC), summing to 23 s.", "Its runs, timed or not, include those on the perfect crystal, and the semilocal search for the defect's structures."]}}